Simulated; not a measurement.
{"formula": "ScRuPtZn", "space_group": "Pmmm", "property": "plasma frequency and Fermi velocity", "method": {"name": "r²SCAN", "program": "The DFT code and BoltzTraP2 26.3.1", "known_error": "In our tests on 28 metals, its plasma frequencies missed the measured ones by 13% in the median and were mostly too high, most of all in the magnets Fe and FeSn, at 1.7 and 2.6 times the measured."}, "notes": ["BoltzTraP2 interpolated the bands from 1360 irreducible k-points. The sums over the Fermi surface are at 300 K, without spin–orbit coupling. The plasma frequency is Drude's, unscreened. All electrons are taken to have one mean free path λ, which isn't calculated. Correlations that make electrons heavier are left out."], "values": {"plasma_frequency_eV": 4.83, "rms_fermi_velocity_1e5_m_per_s": 5.91, "resistivity_times_mean_free_path_1e-16_ohm_m2": 13.1, "lowest_plasma_frequency_eV": 3.95, "highest_plasma_frequency_eV": 5.29, "resistivity_times_mean_free_path_along_best_axis_1e-16_ohm_m2": 10.5, "resistivity_times_mean_free_path_along_worst_axis_1e-16_ohm_m2": 20.0}, "structure": {"cell": {"a": 3.369, "b": 4.188, "c": 4.28}, "sites": [["Sc", "1a", 0, 0, 0], ["Ru", "1f", 0.5, 0.5, 0], ["Pt", "1d", 0.5, 0, 0.5], ["Zn", "1g", 0, 0.5, 0.5]], "relaxed_in": "r²SCAN", "starting_structure": "a calculated one from the Alexandria database"}, "ground_state": {"method": "r²SCAN", "program": "dft", "energy_above_hull_meV_per_atom": 53, "magnetic_order": "none"}, "notes_on_the_results": {"notes": ["The plasma frequency is 5.29 eV along c, 5.12 along b and 3.95 along a, with a root mean square of 4.83. On their own k-mesh, these sums have 0.38 states per eV and atom at the Fermi level.", "The resistivity times λ is 10.5 × 10⁻¹⁶ Ω m² along c, 11.9 along b and 20.0 along a, with a harmonic mean of 13.1."]}, "run_times": {"this_property": ["r²SCAN single point with band energies, 4 runs (4 atoms, 756 k-points): from 10 s (bands at 205 k-points) to 17 s (bands at 320 k-points) on 4 vCPUs (AMD EPYC), summing to 54 s.", "r²SCAN single point with band energies (4 atoms, 756 k-points, bands at 1,360 k-points): 8 s on 16 vCPUs (AMD EPYC).", "BoltzTraP2, band interpolation and Boltzmann transport, 3 runs (4 atoms, 4 bands): from 8 s (205 irreducible k-points) to 14 s (1,360 irreducible k-points) on 4 vCPUs (Intel Xeon), summing to 31 s.", "Together these used 7.8 vCPU-minutes."]}}